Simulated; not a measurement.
{"fragment": "CHCHO", "formula": "C2H2O", "face": "Ru(10-15)", "about": "Part of a network of reactions for the thermal atomic layer deposition of Ru on itself. The slab was cut from the crystal at rev-vdW-DF2's lattice (a = 2.711, c = 4.276 Å), and is 7.2 Å thick, with its lowest 50% of atoms held. It has narrow (0001) terraces, between steps of both close-packed sorts. In rev-vdW-DF2's tests of this slab with Cl, CO and an adatom, a finer k-mesh than the energies' moved an energy of adsorption by up to 0.01 eV (0.6%), a wider cell (where the site was the same) by 0.01 eV (0.6%), and more held layers by 0.13 eV (7.0%), where the percentages are of those energies' mean size.", "method": "Plane-wave PAW DFT. rev-vdW-DF2 made the structures and vibrations, from starts that learned potentials proposed, and r²SCAN+rVV10, optB88-vdW and RPBE are single points on those structures. optB88-vdW is close kin to rev-vdW-DF2, so their agreement shows little, and RPBE has no dispersion, so it binds large fragments too weakly. A star marks what is adsorbed. Each fragment is alone in its cell on a clean face, where a film that grows is crowded and rough. Energies are electronic, with no zero-point energy unless they say so. The slab is Ru80, with its lowest 40 atoms held, in a cell of 1.35 nm² by 22.5 Å, with a dipole correction. Its k-mesh is 2×2 shifted for structures and 3×3 for energies, which are extrapolated from a Gaussian smearing of 0.2 eV. Each energy had a search for lower electronic states. rev-vdW-DF2's also tested for a magnet, and the other methods have spin only where it found one. Free molecules and solids were relaxed in rev-vdW-DF2 too, in cells and meshes of their own, and each method has one cutoff for them and the slab. Atoms count as bonded within 1.22 times the sum of their covalent radii plus 0.1 Å, and hollows of different stacking aren't told apart. Wavenumbers are with the slab held still, so by the reduced mass the stretch of a bond to one of its atoms is too low, by up to about half where that atom is much the lighter.", "search": "The learned potential PET-MAD relaxed 112 starts, which were made by docking it at random sites. It then tried 64 changes to the lowest. Another learned potential relaxed 144 more starts. DFT relaxed 5 of the proposed structures.", "known_errors": ["Against 9 binding energies of H, O and small molecules on Ru, Rh and Ir, derived from measurements, the mean absolute error was 0.33 eV (29% of the mean size) in rev-vdW-DF2, 0.49 (43%) in r²SCAN+rVV10, 0.33 (29%) in optB88-vdW and 0.29 (25%) in RPBE. In rev-vdW-DF2, all of them were too strong. RPBE's error is mostly that of NH₃ and two alkanes, which it binds too weakly or not at all. In rev-vdW-DF2, 7 differences between them of over 0.2 eV (0.61 on average) were 25% off, and 100% had the right sign. So rev-vdW-DF2 missed our pass mark (0.2 eV and 25%, with differences under 50% off and 85% right in sign). Trends between faces are barely tested. No measured case had a halogen, a precursor or a large ligand, or was on Mo or a compound.", "A random 75 early fragments were searched again, about three times as hard and from another seed. In rev-vdW-DF2 that found a state over 0.1 eV lower (3% of a mean formation energy) in 6 of them, by at most 0.8 eV. The larger ones among them had had about 50 to 65 starts on PET-MAD, where later ones have 112."], "first_starts_that_became_something_else_on_PET-MAD": {"CHCO* + H*": 2}, "formation_energy_eV": {"reaction": "2 CH4(g) + H2O(g) → CHCHO* + 4 H2(g)", "rev-vdW-DF2": 1.5, "r²SCAN+rVV10": 1.6, "optB88-vdW": 1.5, "RPBE": 2.74, "range": "1.24 eV, 68% of their mean size (0.10 eV without RPBE)", "signs": "agree"}, "in_rev-vdW-DF2": {"bonded": "C to 2 Ru; C to 1 Ru; O to 2 Ru", "bonds_to_the_slab_Å": {"C1–Ru(s)": [2.08, 2.18], "C3–Ru(s)": [2.49], "O5–Ru(s)": [2.06, 2.24]}, "own_bonds_Å": {"C1–H2": 1.1, "C1–C3": 1.41, "C3–H4": 1.1, "C3–O5": 1.35}, "bader_charge_e": -0.78, "bader_charges_e": {"C1": -0.32, "H2": 0.04, "C3": 0.47, "H4": 0.06, "O5": -1.03}, "work_function_eV": {"clean": 4.87, "with_it": 4.68}, "d_band_centre_of_the_bonded_atoms_when_clean_eV": -1.42, "largest_move_of_a_slab_atom_Å": 0.08, "wavenumbers_cm-1": "133 198 231 307 432 486 642 740 834 949 1155 1228 1340 2988 3007", "poses_and_their_eV_above_it_on_the_structures_mesh": [["C to 2 Ru; C to 1 Ru; O to 2 Ru", 0.0], ["C to 3 Ru; H to 1 Ru; C to 1 Ru; O to 2 Ru", 0.02], ["C to 2 Ru; C to 1 Ru; O to 1 Ru", 0.06], ["C to 2 Ru; O to 1 Ru", 0.12], ["C to 2 Ru (×2); O to 2 Ru", 0.17]], "structure_Å": "C1 0.00 0.00 0.63; H2 -0.13 -0.86 1.30; C3 0.28 1.22 1.26; H4 0.52 1.27 2.33; O5 0.01 2.44 0.73; Ru(s) -0.27 -0.15 -1.43; Ru(s) 2.04 0.13 -0.13; Ru(s) -0.55 2.59 -1.43; Ru(s) 1.82 2.83 -0.15"}, "run_times": ["a search for a fragment's poses with the learned potential PET-MAD (85 atoms): 492 s on 16 vCPUs (AMD EPYC).", "relaxations with a learned potential, and not DFT (85 atoms): 22 s on one shared H100.", "rev-vdW-DF2 relaxation of a slab, 6 runs (80 to 85 atoms): 45 to 242 s each on 16 vCPUs (AMD EPYC, Intel Xeon).", "rev-vdW-DF2 single point on a slab, with a search for lower electronic states, 4 runs (80 to 85 atoms): 29 to 834 s each on 16 vCPUs (AMD EPYC, Intel Xeon).", "r²SCAN+rVV10 single point on a slab, with a search for lower electronic states, 2 runs (80 to 85 atoms): 156 to 494 s each on 16 vCPUs (AMD EPYC, Intel Xeon).", "optB88-vdW single point on a slab, with a search for lower electronic states, 2 runs (80 to 85 atoms): 54 to 77 s each on 16 vCPUs (AMD EPYC).", "RPBE single point on a slab, with a search for lower electronic states, 2 runs (80 to 85 atoms): 37 to 64 s each on 16 vCPUs (AMD EPYC, Intel Xeon).", "rev-vdW-DF2 force constants of an adsorbate by finite differences in the DFT code (85 atoms): 723 s on 16 vCPUs (AMD EPYC)."]}